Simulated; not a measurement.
{"formula": "Ca2PdAg", "space_group": "P4/mmm", "property": "relaxed structure and formation energy", "method": {"name": "r²SCAN", "program": "dft", "known_error": "On alloys and other crystals with few anions or none in our tests, it missed measured formation enthalpies by 0.05 eV per atom and volumes by 1.5% on average. Its competing phases and elements may have used any of our builds. Put on one zero, their energies agreed within 0.13 meV per atom in nine of ten, but about one magnetic run in fifty ended in another state."}, "notes": ["A learned potential took the relaxation's first steps, and DFT finished it. No distortion of lower symmetry was looked for, except any that an order of spins or orbitals brings, so the crystal may be unstable against one.", "The hull is built from a list of measured and predicted phases of these elements, in the same method. Most of those were relaxed by a learned potential and then loosely by DFT, which in a few left the potential's cell as it was.", "In our tests the cohesive energies of 22 transition metals missed by 0.4 eV per atom on average, and a compound carries its elements' errors in proportion.", "The states at the Fermi level are averaged over about 0.1 eV.", "The formation energy is relative to fcc Ca, fcc Pd (ferromagnetic in r²SCAN, unlike the real metal; the moments lower that metal by about 10 meV per Pd atom) and fcc Ag."], "structure": {"cell": {"a": 3.587, "c": 7.238}, "sites": [["Ca", "2g", 0, 0, 0.2345], ["Pd", "1c", 0.5, 0.5, 0], ["Ag", "1d", 0.5, 0.5, 0.5]], "relaxed_in": "r²SCAN", "before_relaxation": {"source": "a calculated one from the Alexandria database", "space_group": "P4/mmm", "cell": {"a": 3.615, "c": 7.293}, "sites": [["Ca", "2g", 0, 0, 0.2336], ["Pd", "1c", 0.5, 0.5, 0], ["Ag", "1d", 0.5, 0.5, 0.5]]}}, "values": {"formation_energy_eV_per_atom": -0.484, "energy_above_hull_meV_per_atom": 24, "cohesive_energy_eV_per_atom": 3.27, "band_gap_eV": 0.0, "states_at_fermi_level_per_eV_per_atom": 0.41, "unenhanced_sommerfeld_coefficient_mJ_per_K2_per_mol_of_atoms": 0.98, "density_g_per_cm3": 5.25, "volume_Å3_per_atom": 23.28, "magnetic_order": "none", "dimensions_of_bonding": 3, "is_polar": false, "nearest_neighbours_Å": {"Ca–Pd": 3.05, "Ca–Ag": 3.18}, "neighbours": {"Ca": "4 Pd at 3.05 Å, 4 Ag at 3.18 Å and 5 Ca (1 at 3.39 and 4 at 3.59 Å)", "Pd": "8 Ca at 3.05 Å, 4 Pd at 3.59 Å and 2 Ag at 3.62 Å", "Ag": "8 Ca at 3.18 Å, 4 Ag at 3.59 Å and 2 Pd at 3.62 Å"}, "lowest_mixture_of_other_formulas": [{"formula": "Ca4PdAg3", "space_group": "Pmm2", "share_of_atoms": 0.545, "formation_energy_eV_per_atom": -0.403, "structure_is_from": "Alexandria"}, {"formula": "Ca3Pd2", "space_group": "R-3", "share_of_atoms": 0.227, "formation_energy_eV_per_atom": -0.621, "structure_is_from": "the Materials Project"}, {"formula": "Ca2Pd2Ag", "space_group": "Immm", "share_of_atoms": 0.227, "formation_energy_eV_per_atom": -0.609, "structure_is_from": "the Materials Project"}], "energy_above_that_mixture_meV_per_atom": 16}, "notes_on_the_results": {"notes": ["The crystal lies 24 meV per atom above another structure of this formula, one from Alexandria in space group P2_1/m. That structure has a formation energy of −0.508 eV per atom and 24.8 Å³ per atom, and is listed with 8 atoms in its primitive cell. On its own mesh of k-points, that structure's gap is zero in r²SCAN.", "The relaxed crystal is itself among the listed phases, one built by analogy with a form of Mg₂PdAg.", "No lower state came from starting with parallel spins."]}, "run_times": {"relaxation_and_ground_state": ["The learned potential PET-MAD, first guess at the structure, which DFT may not use (4 atoms): 10 s on 4 vCPUs (AMD EPYC).", "r²SCAN single point, 4 runs (4 atoms): from 6 s (384 k-points, light settings) to 11 s (100 k-points, spin-polarised) on 4 vCPUs (Intel Xeon), summing to 37 s.", "r²SCAN relaxation (4 atoms, 432 k-points, 4 steps): 13 s on 4 vCPUs (Intel Xeon).", "r²SCAN relaxation (4 atoms, 2,250 k-points, 5 steps): 22 s on 16 vCPUs (Intel Xeon).", "r²SCAN single point with band energies (4 atoms, 486 k-points, bands at 234 k-points): 23 s on 4 vCPUs (Intel Xeon).", "Together these used 11 vCPU-minutes."]}}